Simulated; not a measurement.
{"formula": "BaZn2Sn2", "space_group": "I4/mmm", "property": "plasma frequency and Fermi velocity", "method": {"name": "r²SCAN", "program": "The DFT code and BoltzTraP2 26.3.1", "known_error": "In our tests on 28 metals, its plasma frequencies missed the measured ones by 13% in the median and were mostly too high, most of all in the magnets Fe and FeSn, at 1.7 and 2.6 times the measured."}, "notes": ["The sums over the Fermi surface are at 300 K, without spin–orbit coupling. The plasma frequency is Drude's, unscreened. All electrons are taken to have one mean free path λ, which isn't calculated. Correlations that make electrons heavier are left out."], "caution": "Some of these results are doubtful; see the notes after them.", "structure": {"cell": {"a": 4.694, "c": 11.552}, "sites": [["Ba", "2a", 0, 0, 0], ["Zn", "4e", 0, 0, 0.3924], ["Sn", "4d", 0, 0.5, 0.25]], "relaxed_in": "r²SCAN", "starting_structure": "a calculated one from the Alexandria database"}, "values": {"plasma_frequency_eV": 4.95, "rms_fermi_velocity_1e5_m_per_s": 8.59, "resistivity_times_mean_free_path_1e-16_ohm_m2": 19.6, "lowest_plasma_frequency_eV": 2.37, "highest_plasma_frequency_eV": 5.82, "resistivity_times_mean_free_path_along_best_axis_1e-16_ohm_m2": 14.9, "resistivity_times_mean_free_path_along_worst_axis_1e-16_ohm_m2": 52.1}, "ground_state": {"method": "r²SCAN", "program": "dft", "energy_above_hull_meV_per_atom": 30, "magnetic_order": "none"}, "notes_on_the_results": {"notes": ["The plasma frequency is 5.82 eV in the ab plane and 2.37 along c, with a root mean square of 4.95. On their own k-mesh, these sums have 0.32 states per eV and atom at the Fermi level.", "The resistivity times λ is 14.9 × 10⁻¹⁶ Ω m² in the ab plane and 52.1 along c, with a harmonic mean of 19.6.", "A check of the slopes at some points suggests that the interpolation makes the plasma frequency about 4% too low.", "The remaining notes are on the crystal's structure and ground state.", "The crystal lies 30 meV per atom above another structure of this formula, a measured one (COD 7222661) in space group P4/nmm."]}, "run_times": {"this_property": ["r²SCAN single point with band energies, 8 runs (5 atoms, 400 k-points): from 11 s (bands at 65 k-points) to 28 s (bands at 320 k-points) on 4 vCPUs, summing to 2.9 min.", "r²SCAN single point with band energies, 9 runs (5 atoms, 400 k-points): from 8 s (bands at 387 k-points) to 31 s (bands at 3,712 k-points) on 16 vCPUs (AMD EPYC), summing to 3.4 min.", "BoltzTraP2, band interpolation and Boltzmann transport, 5 runs (5 atoms, 4 bands): from 9 s (387 irreducible k-points) to 67 s (2,616 irreducible k-points) on 4 vCPUs (AMD EPYC), summing to 2.0 min.", "BoltzTraP2, band interpolation and Boltzmann transport, 2 runs (5 atoms, 4 bands): 4.1 min (6,902 irreducible k-points) and 18 min (14,850 irreducible k-points) on 32 vCPUs.", "Together these used 13 vCPU-hours."]}}